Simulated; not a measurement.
{"material": "amorphous SiO₂/largely crystalline HfO₂ with an oxide layer of 50% Na and 50% Zr", "family": "dipole layers between amorphous silica and largely crystalline hafnia", "design": {"dopant": "Zr", "codopant": "Na", "share": 50}, "added_cations_1e14_per_cm2": {"Na": 3.63, "Zr": 3.63}, "method": "Learned potentials made this structure. NEP89 quenched the two films, and PET-MAD relaxed them, and then, with every mass set to 25 u, melted the middle of the stack at 5000 K, held it at 3200 K for 4.5 ps, cooled it to 1400 K in 9 ps and then to 100 K, and relaxed it. r²SCAN at 500 eV (PAW, Γ point, dipole correction) then relaxed it for up to 12 steps, towards 0.12 eV/Å. Atoms tagged 0 stayed where the potentials put them, and those tagged 2 moved as one body. The undoped stacks' and crystalline oxides' values were calculated beforehand in the DFT code, with the same PAW files. A threshold shift is the vacuum step of a blank, which is the same stack with a layer of HfO₂, less this stack's.", "check_against_measurements": "This method missed its check: for six elements, differences between mean shifts were 0.32 V off, where 0.25 was allowed and predicting no change gives 0.44. That supports a large change's direction, and not its size. The other quantities are unchecked. No measured shift was compared for Na. No measured shift was compared for Zr.", "limits": "There is no silicon channel, gate metal or fixed charge, and the layer was put at the interface by hand. The potentials have no explicit long-range electrostatics. PET-MAD's energies favour large dipoles more than r²SCAN's do, so it probably exaggerates differences between layers. The slab's free faces can set its gap. The melt's height is fixed by an assumed volume for each oxide, which the added thickness mostly repeats.", "note": "This is one small glass. Its step scatters from glass to glass by 0.6 to 1.2 V, depending on the layer, so only the mean of many is a prediction. A state's shares are as the DFT code divides it among the atoms, and another division would give other shares.", "zero_of_the_shifts": "The blank only adds HfO₂ to HfO₂, which should shift nothing, yet its vacuum step lies 0.26 ± 0.05 V from that of the stack with no layer, for an unknown cause. So the zero of these shifts is unsure by about that much, and those from the blank were mostly more negative than the measured ones.", "threshold_shift_of_all_cells_V": {"mean": -0.966, "standard_error": 0.083, "cells": 127, "mean_from_the_stack_with_no_layer": -0.701}, "r2SCAN": {"vacuum_step_hafnia_less_silica_eV": 0.948, "slab_gap_eV": 3.348, "highest_filled_state_shares": {"Si": 0.04, "O": 0.93, "Hf": 0.01, "Na": 0.01, "Zr": 0.01}, "lowest_empty_state_shares": {"Si": 0.33, "O": 0.66, "Hf": 0.0, "Na": 0.01, "Zr": 0.0}, "threshold_shift_V": -2.476, "largest_force_left_eV_per_angstrom": 0.058, "dopants": {"Na": {"effective_coordination_number": 4.26, "oxygen_bond_angstrom": 2.377, "share_of_its_oxygens_on_Si": 0.47, "share_of_its_oxygens_on_Hf": 0.41}, "Zr": {"effective_coordination_number": 4.99, "oxygen_bond_angstrom": 2.046, "share_of_its_oxygens_on_Si": 0.18, "share_of_its_oxygens_on_Hf": 0.76}}, "Si_O_Si_bridges": 45, "oxygens_on_one_Si": 7, "O_O_bonds": 0}, "structure_from_the_learned_potentials": {"cell_angstrom": [10.5, 10.5, 29.0], "elements": "Si O O O O O O O O O Si O Si O O Si Si Si O O O O Si O O O O O Si O O Si O O O Si Si O O O O O O O O Si O Si O O Si Si Si O Si Si Si Si O O Si O O Si O O O Si O O Si O O O Hf Hf Hf O O Hf Hf O O O O Hf O O O Hf O O Hf O O O Hf O O Hf Hf Hf O Hf O O O O Hf O Hf O O O Hf Hf O O O O Hf O Hf O Hf O O O O Hf O O O O O O O Hf O O O O Hf Hf O Na Zr O O O Zr Zr O O O Na O Zr Na Na O O", "tags": "101111111000101100001001001001001111110001001000101111111000110011000111211211111111222211121212121221211221222221112122212122121222112111211222111111111111111111", "positions_angstrom": [[8.611, 4.238, 13.469], [1.604, 3.578, 8.796], [9.0, 1.785, 9.683], [0.547, 2.86, 11.122], [8.318, 4.847, 11.895], [8.269, 9.878, 10.18], [7.419, 0.182, 12.685], [5.323, 4.292, 10.421], [5.225, 9.694, 10.971], [5.848, 6.997, 9.159], [1.526, 3.075, 7.263], [8.261, 9.441, 5.532], [6.832, 1.675, 12.953], [1.726, 1.472, 7.198], [10.344, 6.563, 11.872], [0.253, 8.118, 12.171], [8.939, 3.014, 6.178], [4.393, 4.19, 7.205], [9.164, 0.213, 7.655], [5.529, 4.785, 6.147], [4.318, 1.628, 10.044], [5.599, 0.946, 6.361], [9.341, 0.075, 6.038], [0.754, 8.596, 13.635], [7.541, 5.536, 7.716], [2.897, 3.779, 6.6], [2.039, 5.015, 10.93], [0.413, 10.182, 5.776], [8.28, 0.438, 8.976], [2.246, 7.532, 12.07], [4.138, 5.215, 8.438], [7.196, 8.347, 6.164], [10.067, 4.888, 9.897], [9.153, 8.674, 12.319], [0.821, 0.703, 9.718], [10.315, 1.53, 10.636], [1.394, 9.705, 9.637], [7.682, 5.026, 14.521], [1.435, 9.415, 8.016], [3.192, 10.084, 6.127], [8.231, 4.339, 5.475], [5.524, 1.582, 13.902], [5.116, 2.912, 7.901], [6.744, 0.899, 8.69], [8.304, 6.696, 9.975], [7.1, 5.345, 6.157], [7.702, 2.66, 7.202], [7.386, 6.855, 8.66], [2.894, 9.789, 10.276], [7.171, 6.848, 5.476], [0.965, 4.115, 10.18], [4.898, 5.764, 9.735], [4.909, 2.794, 11.034], [8.003, 2.656, 13.452], [4.358, 0.005, 9.897], [9.252, 5.821, 10.982], [8.606, 10.052, 11.795], [1.708, 10.411, 6.759], [7.702, 8.119, 7.694], [9.097, 1.572, 5.386], [3.912, 1.67, 13.517], [2.938, 2.071, 14.712], [4.488, 10.1, 8.356], [6.295, 1.896, 7.499], [0.567, 8.772, 10.636], [9.814, 0.695, 11.923], [5.653, 8.899, 6.182], [4.717, 10.113, 6.747], [10.487, 3.394, 6.689], [3.51, 5.378, 13.132], [2.875, 6.048, 11.837], [4.099, 6.574, 10.853], [4.656, 6.084, 23.613], [3.651, 2.607, 19.785], [5.004, 6.018, 18.149], [6.095, 9.587, 22.087], [7.691, 5.535, 16.433], [3.787, 4.346, 17.866], [1.065, 2.694, 19.914], [7.493, 0.938, 19.394], [2.636, 7.863, 19.371], [1.078, 9.562, 19.949], [8.936, 4.334, 17.68], [6.251, 6.032, 19.946], [2.214, 6.086, 23.562], [0.844, 2.586, 22.081], [9.907, 9.586, 23.613], [4.98, 0.837, 21.795], [6.748, 9.545, 19.847], [2.628, 0.836, 19.562], [8.836, 5.964, 19.689], [10.229, 7.836, 21.799], [3.836, 8.962, 12.254], [4.981, 7.835, 21.8], [3.616, 6.075, 19.739], [10.23, 4.337, 21.797], [10.478, 9.659, 18.216], [2.214, 2.586, 23.555], [1.187, 0.904, 18.178], [8.761, 4.335, 23.19], [6.098, 2.586, 22.092], [7.703, 4.282, 19.478], [9.907, 6.086, 23.613], [7.536, 7.676, 19.49], [4.691, 8.025, 13.699], [4.98, 4.335, 21.799], [2.256, 0.834, 21.6], [1.185, 7.839, 17.789], [0.846, 6.087, 22.087], [2.214, 9.59, 23.56], [3.508, 4.334, 23.188], [7.465, 2.589, 23.569], [7.508, 4.332, 21.606], [0.477, 2.316, 16.238], [2.426, 4.402, 19.471], [10.271, 6.184, 18.265], [7.508, 0.841, 21.606], [3.568, 1.288, 17.543], [7.507, 7.836, 21.605], [4.655, 9.585, 23.611], [3.508, 0.834, 23.185], [6.89, 7.022, 17.682], [6.095, 6.085, 22.089], [6.387, 2.279, 11.486], [3.509, 7.834, 23.189], [7.465, 9.589, 23.56], [9.248, 8.197, 18.7], [2.258, 4.338, 21.601], [9.112, 0.61, 18.27], [8.76, 7.835, 23.189], [9.909, 2.584, 23.61], [10.229, 0.835, 21.795], [6.268, 1.126, 17.869], [6.423, 4.272, 17.862], [4.656, 2.583, 23.614], [6.288, 2.642, 19.959], [3.982, 7.656, 17.796], [10.354, 2.644, 18.186], [7.465, 6.087, 23.562], [0.324, 9.956, 16.248], [1.116, 6.167, 19.928], [2.258, 7.836, 21.605], [0.845, 9.586, 22.085], [8.761, 0.835, 23.19], [2.332, 6.547, 15.45], [7.69, 3.596, 9.991], [2.029, 0.962, 16.221], [3.62, 9.652, 19.518], [3.912, 2.796, 12.294], [2.808, 9.622, 15.64], [4.133, 6.425, 14.738], [4.993, 2.656, 18.24], [5.472, 5.791, 16.0], [10.136, 4.136, 13.77], [8.82, 2.638, 19.618], [4.866, 9.735, 17.48], [3.437, 0.232, 12.925], [1.361, 8.336, 15.548], [10.272, 1.927, 14.045], [1.03, 4.511, 15.453], [9.448, 6.529, 16.436], [0.962, 4.463, 18.005]]}, "structure_after_r2SCAN": {"cell_angstrom": [10.5, 10.5, 29.0], "elements": "Si O O O O O O O O O Si O Si O O Si Si Si O O O O Si O O O O O Si O O Si O O O Si Si O O O O O O O O Si O Si O O Si Si Si O Si Si Si Si O O Si O O Si O O O Si O O Si O O O Hf Hf Hf O O Hf Hf O O O O Hf O O O Hf O O Hf O O O Hf O O Hf Hf Hf O Hf O O O O Hf O Hf O O O Hf Hf O O O O Hf O Hf O Hf O O O O Hf O O O O O O O Hf O O O O Hf Hf O Na Zr O O O Zr Zr O O O Na O Zr Na Na O O", "tags": "101111111000101100001001001001001111110001001000101111111000110011000111211211111111222211121212121221211221222221112122212122121222112111211222111111111111111111", "positions_angstrom": [[8.567, 4.317, 13.436], [1.604, 3.578, 8.796], [8.967, 1.821, 9.651], [0.524, 2.915, 11.088], [8.294, 4.928, 11.859], [8.282, 9.914, 10.224], [7.465, 0.221, 12.742], [5.514, 4.274, 10.268], [4.996, 9.772, 11.127], [5.848, 6.997, 9.159], [1.526, 3.075, 7.263], [8.261, 9.441, 5.532], [6.805, 1.702, 12.897], [1.726, 1.472, 7.198], [10.325, 6.66, 11.915], [0.396, 8.206, 12.073], [8.939, 3.014, 6.178], [4.393, 4.19, 7.205], [9.164, 0.213, 7.655], [5.529, 4.785, 6.147], [4.31, 1.665, 10.0], [5.599, 0.946, 6.361], [9.341, 0.075, 6.038], [1.193, 9.027, 13.298], [7.541, 5.536, 7.716], [2.897, 3.779, 6.6], [2.067, 5.019, 10.903], [0.413, 10.182, 5.776], [8.28, 0.438, 8.976], [2.162, 7.553, 11.793], [4.138, 5.215, 8.438], [7.196, 8.347, 6.164], [10.097, 4.981, 9.895], [9.318, 8.795, 12.435], [0.736, 0.766, 9.65], [10.278, 1.598, 10.62], [1.314, 9.778, 9.589], [7.745, 5.22, 14.486], [1.435, 9.415, 8.016], [3.192, 10.084, 6.127], [8.231, 4.339, 5.475], [5.454, 1.617, 13.772], [5.116, 2.912, 7.901], [6.744, 0.899, 8.69], [8.332, 6.754, 9.954], [7.1, 5.345, 6.157], [7.702, 2.66, 7.202], [7.386, 6.855, 8.66], [2.784, 9.91, 10.247], [7.171, 6.848, 5.476], [0.97, 4.157, 10.167], [4.94, 5.739, 9.726], [5.006, 2.828, 10.919], [7.857, 2.779, 13.461], [4.297, 0.031, 9.913], [9.27, 5.898, 10.994], [8.662, 10.106, 11.844], [1.708, 10.411, 6.759], [7.702, 8.119, 7.694], [9.097, 1.572, 5.386], [3.88, 1.997, 13.416], [3.079, 2.6, 14.645], [4.488, 10.1, 8.356], [6.295, 1.896, 7.499], [0.46, 8.804, 10.5], [9.81, 0.792, 11.922], [5.653, 8.899, 6.182], [4.717, 10.113, 6.747], [10.487, 3.394, 6.689], [3.308, 5.551, 13.228], [2.864, 6.086, 11.802], [4.184, 6.443, 10.916], [4.686, 6.685, 23.477], [3.691, 3.21, 19.655], [5.049, 6.618, 18.048], [6.124, 10.188, 21.95], [7.708, 6.056, 16.3], [3.826, 4.951, 17.721], [1.117, 3.265, 19.776], [7.529, 1.53, 19.257], [2.654, 8.448, 19.25], [1.09, 10.132, 19.795], [8.978, 4.918, 17.569], [6.296, 6.632, 19.815], [2.244, 6.687, 23.426], [0.874, 3.187, 21.945], [9.936, 10.187, 23.477], [5.01, 1.438, 21.659], [6.801, 10.139, 19.687], [2.669, 1.423, 19.44], [8.884, 6.553, 19.555], [10.259, 8.437, 21.662], [3.391, 9.293, 12.385], [5.011, 8.436, 21.664], [3.659, 6.669, 19.624], [10.26, 4.938, 21.661], [10.5, 10.242, 18.055], [2.244, 3.187, 23.418], [1.229, 1.448, 18.045], [8.79, 4.935, 23.054], [6.127, 3.187, 21.955], [7.747, 4.872, 19.371], [9.936, 6.686, 23.477], [7.588, 8.266, 19.354], [4.364, 8.314, 13.699], [5.01, 4.936, 21.663], [2.286, 1.434, 21.463], [1.216, 8.462, 17.604], [0.875, 6.688, 21.951], [2.244, 10.19, 23.424], [3.538, 4.934, 23.051], [7.495, 3.19, 23.433], [7.538, 4.932, 21.47], [0.523, 2.871, 16.158], [2.468, 5.0, 19.338], [10.292, 6.756, 18.109], [7.538, 1.442, 21.47], [3.606, 1.878, 17.434], [7.537, 8.436, 21.469], [4.685, 10.186, 23.474], [3.538, 1.435, 23.049], [6.93, 7.597, 17.554], [6.124, 6.686, 21.953], [6.443, 2.219, 11.376], [3.539, 8.435, 23.052], [7.495, 10.19, 23.424], [9.288, 8.772, 18.526], [2.288, 4.938, 21.465], [9.144, 1.199, 18.12], [8.789, 8.436, 23.053], [9.938, 3.185, 23.474], [10.259, 1.436, 21.659], [6.322, 1.743, 17.724], [6.469, 4.861, 17.746], [4.685, 3.184, 23.477], [6.326, 3.236, 19.823], [3.987, 8.216, 17.647], [10.396, 3.22, 18.096], [7.495, 6.688, 23.426], [0.316, 10.522, 16.018], [1.153, 6.795, 19.755], [2.287, 8.436, 21.468], [0.875, 10.187, 21.949], [8.79, 1.436, 23.054], [2.2, 7.008, 15.42], [7.768, 3.659, 9.985], [2.085, 1.56, 16.113], [3.65, 10.23, 19.397], [4.044, 3.079, 12.172], [2.859, 10.182, 15.559], [3.993, 6.692, 14.745], [5.035, 3.255, 18.121], [5.528, 6.326, 15.876], [10.09, 4.103, 13.663], [8.862, 3.221, 19.502], [4.933, 10.303, 17.367], [3.152, 0.678, 12.834], [1.447, 8.897, 15.473], [9.872, 1.92, 14.438], [0.884, 4.967, 15.232], [9.463, 7.062, 16.256], [0.998, 5.039, 17.889]]}, "run_times": ["melt and quench of 2 cells with the learned potential PET-MAD, 64 runs (162 atoms): 2,088 to 6,656 s each on 4 vCPUs (AMD EPYC, Intel Xeon).", "r²SCAN relaxation, 127 runs (162 atoms): 109 to 982 s each on 16 vCPUs (AMD EPYC, Intel Xeon).", "HSE06 single point, 4 runs (162 atoms): 477 to 1,001 s each on 16 vCPUs (AMD EPYC, Intel Xeon)."]}